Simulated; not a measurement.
{"formula": "Zr3Pt3ZnIn2", "space_group": "Amm2", "property": "plasma frequency and Fermi velocity", "method": {"name": "r²SCAN", "program": "The DFT code and BoltzTraP2 26.3.1", "known_error": "In our tests on 28 metals, its plasma frequencies missed the measured ones by 13% in the median and were mostly too high, most of all in the magnets Fe and FeSn, at 1.7 and 2.6 times the measured."}, "notes": ["BoltzTraP2 interpolated the bands from 210 irreducible k-points. The sums over the Fermi surface are at 300 K, without spin–orbit coupling. The plasma frequency is Drude's, unscreened. All electrons are taken to have one mean free path λ, which isn't calculated. Correlations that make electrons heavier are left out."], "caution": "Some of these results are doubtful; see the notes after them.", "structure": {"cell": {"a": 3.541, "b": 12.916, "c": 7.417}, "sites": [["Zr", "2a", 0, 0, 0], ["Zr", "4d", 0, 0.1903, 0.3807], ["Pt", "2a", 0, 0, 0.5675], ["Pt", "4e", 0.5, 0.1648, 0.0942], ["Zn", "2b", 0.5, 0, 0.3132], ["In", "4e", 0.5, 0.1324, 0.7241]], "relaxed_in": "r²SCAN", "starting_structure": "a calculated one from the Open Quantum Materials Database"}, "values": {"plasma_frequency_eV": 3.05, "rms_fermi_velocity_1e5_m_per_s": 4.69, "resistivity_times_mean_free_path_1e-16_ohm_m2": 27.5, "lowest_plasma_frequency_eV": 1.04, "highest_plasma_frequency_eV": 5.0, "resistivity_times_mean_free_path_along_best_axis_1e-16_ohm_m2": 11.2, "resistivity_times_mean_free_path_along_worst_axis_1e-16_ohm_m2": 134}, "ground_state": {"method": "r²SCAN", "program": "dft", "energy_above_hull_meV_per_atom": 4, "magnetic_order": "none"}, "notes_on_the_results": {"notes": ["The plasma frequency is 5.00 eV along a, 1.37 along c and 1.04 along b, with a root mean square of 3.05. On their own k-mesh, these sums have 0.31 states per eV and atom at the Fermi level.", "The resistivity times λ is 11.2 × 10⁻¹⁶ Ω m² along a, 82.0 along c and 134 along b, with a harmonic mean of 27.5.", "Its free electrons move almost only along one direction. Such a metal often opens a gap by a Peierls distortion, which needs a larger cell or less symmetry than the relaxation allows."]}, "run_times": {"this_property": ["r²SCAN single point with band energies (9 atoms, 256 k-points, bands at 84 k-points): 34 s on 4 vCPUs (AMD EPYC).", "r²SCAN single point with band energies, 2 runs (9 atoms, 256 k-points): 10 s (bands at 210 k-points) and 12 s (bands at 320 k-points) on 16 vCPUs (AMD EPYC).", "BoltzTraP2, band interpolation and Boltzmann transport, 2 runs (9 atoms, 5 bands): 4 s (84 irreducible k-points) and 5 s (210 irreducible k-points) on 4 vCPUs (AMD EPYC).", "Together these used 8.7 vCPU-minutes."]}}